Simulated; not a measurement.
{"material": "amorphous SiO₂/largely crystalline HfO₂ with an oxide layer of 50% Pa and 50% Ta, at 3.6×10¹⁴ cations/cm²", "family": "thinner and thicker dipole layers between amorphous silica and largely crystalline hafnia", "design": {"dopant": "Ta", "codopant": "Pa", "share": 50, "cations": 4}, "added_cations_1e14_per_cm2": {"Pa": 1.81, "Ta": 1.81}, "method": "Learned potentials made this structure. NEP89 quenched the two films, and PET-MAD relaxed them, and then, with every mass set to 25 u, melted the middle of the stack at 5000 K, held it at 3200 K for 4.5 ps, cooled it to 1400 K in 9 ps and then to 100 K, and relaxed it. r²SCAN at 500 eV (PAW, Γ point, dipole correction) then relaxed it for up to 12 steps, towards 0.12 eV/Å. Atoms tagged 0 stayed where the potentials put them, and those tagged 2 moved as one body. The undoped stacks' and crystalline oxides' values were calculated beforehand in the DFT code, with the same PAW files. A threshold shift is the vacuum step of a blank, which is the same stack with a layer of HfO₂, less this stack's. The blank's layer has as many cations as this one. What HSE06 adds to the blank is taken from a blank with eight. No cell was tested for whether bonds still join the silica to the hafnia.", "check_against_measurements": "At this dose the method failed its check. With La, Al and Y, mean shifts from the blank were 0.165 V off, where predicting no shift gives 0.166, though the three came out in the measured order. From the stack with no layer, which wasn't the check's zero, they were 0.05 V off. The measured values were interpolated or scaled from other doses, and the other elements and quantities are unchecked at this one. No measured shift was compared for Pa. Measured with Ta alone, in other stacks: about +0.1 V from a cap of unknown dose (Sato et al., VLSI Symposium 2008).", "limits": "There is no silicon channel, gate metal or fixed charge, and the layer was put at the interface by hand. The potentials have no explicit long-range electrostatics. PET-MAD's energies favour large dipoles more than r²SCAN's do, so it probably exaggerates differences between layers. The slab's free faces can set its gap. The melt's height is fixed by an assumed volume for each oxide, which the added thickness mostly repeats.", "note": "This is one small glass. Its step scatters from glass to glass by 0.6 to 1.2 V, depending on the layer, so only the mean of many is a prediction. A state's shares are as the DFT code divides it among the atoms, and another division would give other shares.", "zero_of_the_shifts": "The blank only adds HfO₂ to HfO₂, which should shift nothing, yet its vacuum step lies 0.21 ± 0.05 V from that of the stack with no layer, for an unknown cause. So the zero of these shifts is unsure by about that much, and those from the blank were mostly more negative than the measured ones.", "threshold_shift_of_all_cells_V": {"mean": -0.216, "standard_error": 0.064, "cells": 125, "mean_from_the_stack_with_no_layer": -0.003}, "r2SCAN": {"vacuum_step_hafnia_less_silica_eV": -0.621, "slab_gap_eV": 2.674, "highest_filled_state_shares": {"O": 0.93, "Si": 0.0, "Hf": 0.07, "Ta": 0.0, "Pa": 0.0}, "lowest_empty_state_shares": {"O": 0.1, "Si": 0.0, "Hf": 0.01, "Ta": 0.0, "Pa": 0.89}, "threshold_shift_V": -0.767, "largest_force_left_eV_per_angstrom": 0.107, "dopants": {"Pa": {"effective_coordination_number": 5.01, "oxygen_bond_angstrom": 2.133, "share_of_its_oxygens_on_Si": 0.25, "share_of_its_oxygens_on_Hf": 0.75}, "Ta": {"effective_coordination_number": 4.54, "oxygen_bond_angstrom": 1.914, "share_of_its_oxygens_on_Si": 0.25, "share_of_its_oxygens_on_Hf": 0.62}}, "Si_O_Si_bridges": 45, "oxygens_on_one_Si": 6, "O_O_bonds": 0}, "structure_from_the_learned_potentials": {"cell_angstrom": [10.5, 10.5, 28.0], "elements": "O O Si O Si O O O O O Si Si O O O O O O O Si O O Si O O O O O Si O O O O Si O Si O Si O O Si O O O Si O O O Si O Si Si Si Si Si O O O O O O O O O Si Si Si Si O Si O Si O O O Hf O O O O O O O Hf Hf O O O O O Hf Hf O O O O O O Hf Hf O O Hf O Hf O O Hf Hf O Hf Hf O O Hf O Hf O O Hf O O O O O O Hf O Hf O O Hf O O O Hf O Hf Hf O O Hf Hf O O Ta O O Pa O O Pa Ta O O O O O", "tags": "11101100100001111100010011001010101110101001101101000000001100000111111121221212111222211121221111211111122112211222122221212222112211121122211211111111111111", "positions_angstrom": [[2.049, 3.526, 11.987], [10.218, 4.667, 9.469], [2.396, 0.309, 9.382], [2.556, 7.418, 8.652], [2.69, 2.063, 11.818], [7.778, 1.009, 15.523], [2.048, 0.667, 7.825], [3.734, 3.728, 5.891], [1.422, 9.583, 9.799], [0.396, 8.59, 7.607], [4.088, 7.032, 8.301], [5.14, 9.681, 6.772], [4.251, 5.845, 7.214], [2.222, 0.973, 12.898], [5.218, 0.001, 12.037], [6.83, 4.312, 12.488], [0.116, 7.314, 9.792], [0.819, 5.722, 11.654], [7.866, 5.01, 7.502], [4.957, 4.532, 6.575], [5.914, 10.472, 7.974], [8.196, 0.021, 9.323], [1.022, 4.642, 8.465], [4.654, 8.32, 7.511], [6.321, 1.657, 10.263], [6.209, 8.995, 10.094], [7.579, 8.41, 7.803], [7.849, 2.363, 8.241], [9.079, 0.185, 14.968], [9.134, 9.117, 5.73], [10.46, 0.73, 15.632], [1.551, 3.405, 7.553], [7.057, 4.392, 9.871], [1.189, 8.236, 8.955], [9.126, 0.569, 13.352], [10.165, 5.941, 10.527], [4.145, 8.207, 11.491], [7.139, 3.821, 8.321], [3.547, 5.67, 11.723], [9.204, 5.132, 5.359], [2.175, 4.938, 11.234], [6.347, 9.361, 5.697], [3.873, 10.435, 6.099], [2.224, 4.859, 9.583], [4.841, 9.491, 10.81], [7.524, 7.031, 5.616], [6.16, 6.457, 11.646], [4.314, 2.372, 11.857], [2.306, 0.413, 6.241], [3.889, 10.236, 9.739], [7.704, 5.474, 5.953], [7.001, 9.549, 8.797], [0.225, 5.644, 5.747], [2.143, 3.384, 6.011], [7.676, 8.526, 6.177], [5.615, 3.677, 7.792], [6.231, 4.824, 5.547], [2.024, 1.841, 5.508], [4.856, 6.528, 9.579], [8.744, 1.995, 11.041], [0.423, 7.21, 5.291], [0.58, 5.734, 7.34], [1.295, 9.807, 5.575], [1.266, 4.502, 5.182], [0.193, 8.676, 6.015], [4.646, 6.706, 11.163], [7.22, 5.264, 11.231], [7.865, 1.555, 9.716], [8.7, 5.941, 11.213], [8.526, 1.929, 12.688], [6.847, 1.737, 12.872], [5.682, 1.561, 11.733], [9.203, 6.834, 20.983], [1.292, 8.582, 15.095], [7.454, 9.587, 22.757], [5.706, 8.298, 22.377], [4.003, 0.005, 19.22], [2.208, 4.314, 20.794], [4.369, 4.045, 14.426], [3.957, 1.904, 22.816], [7.11, 3.835, 15.234], [3.852, 8.214, 18.039], [5.953, 10.32, 16.864], [9.21, 3.055, 22.381], [0.455, 0.47, 21.283], [5.711, 4.306, 20.797], [0.459, 1.904, 22.81], [7.219, 3.268, 18.691], [8.929, 9.124, 15.306], [0.698, 3.33, 18.514], [9.204, 8.299, 22.376], [9.116, 7.41, 18.838], [3.951, 9.588, 22.751], [7.455, 7.146, 22.804], [4.112, 1.392, 14.971], [6.139, 7.717, 17.016], [3.97, 5.555, 19.206], [7.518, 8.401, 19.008], [7.455, 5.715, 21.277], [7.216, 1.514, 17.535], [7.055, 0.421, 19.131], [2.288, 6.037, 16.898], [5.734, 9.302, 18.622], [1.918, 2.422, 16.019], [2.289, 9.452, 18.701], [3.952, 7.148, 22.803], [3.955, 4.343, 22.749], [2.096, 4.833, 18.65], [0.643, 1.582, 17.512], [0.451, 9.589, 22.748], [3.954, 5.717, 21.277], [7.518, 7.662, 15.546], [7.978, 5.709, 19.085], [7.459, 1.902, 22.818], [3.956, 0.47, 21.289], [0.457, 4.345, 22.745], [4.389, 6.795, 16.66], [5.709, 9.557, 20.799], [2.206, 6.836, 20.979], [5.71, 3.052, 22.384], [2.208, 1.584, 20.995], [5.445, 6.567, 14.855], [5.705, 6.83, 20.987], [0.655, 8.165, 18.112], [2.203, 9.56, 20.793], [9.208, 4.309, 20.794], [2.208, 3.056, 22.379], [5.708, 1.581, 21.002], [3.794, 3.045, 16.109], [0.782, 0.391, 19.116], [9.206, 1.585, 20.997], [7.457, 0.467, 21.29], [0.23, 5.7, 19.146], [9.29, 4.283, 16.648], [6.668, 8.874, 14.158], [2.204, 8.3, 22.373], [2.194, 0.03, 17.001], [5.285, 3.953, 18.643], [0.454, 5.719, 21.272], [7.46, 4.343, 22.752], [9.199, 9.56, 20.797], [9.158, 3.994, 18.654], [0.63, 7.188, 16.267], [0.456, 7.149, 22.799], [7.944, 6.044, 14.375], [9.126, 4.595, 14.857], [5.041, 4.959, 16.931], [3.91, 9.318, 14.826], [2.129, 0.054, 14.898], [3.341, 3.31, 18.171], [9.187, 3.196, 13.481], [5.666, 10.493, 14.71], [6.022, 4.849, 14.198], [9.19, 1.94, 17.831], [0.094, 5.722, 14.852], [5.403, 2.403, 17.194], [9.106, 7.06, 16.824], [2.218, 1.596, 10.32]]}, "structure_after_r2SCAN": {"cell_angstrom": [10.5, 10.5, 28.0], "elements": "O O Si O Si O O O O O Si Si O O O O O O O Si O O Si O O O O O Si O O O O Si O Si O Si O O Si O O O Si O O O Si O Si Si Si Si Si O O O O O O O O O Si Si Si Si O Si O Si O O O Hf O O O O O O O Hf Hf O O O O O Hf Hf O O O O O O Hf Hf O O Hf O Hf O O Hf Hf O Hf Hf O O Hf O Hf O O Hf O O O O O O Hf O Hf O O Hf O O O Hf O Hf Hf O O Hf Hf O O Ta O O Pa O O Pa Ta O O O O O", "tags": "11101100100001111100010011001010101110101001101101000000001100000111111121221212111222211121221111211111122112211222122221212222112211121122211211111111111111", "positions_angstrom": [[2.167, 3.481, 11.985], [10.207, 4.653, 9.44], [2.423, 0.303, 9.375], [2.556, 7.418, 8.652], [2.858, 2.052, 11.733], [8.234, 0.715, 15.228], [2.048, 0.667, 7.825], [3.734, 3.728, 5.891], [1.435, 9.589, 9.794], [0.396, 8.59, 7.607], [4.088, 7.032, 8.301], [5.14, 9.681, 6.772], [4.251, 5.845, 7.214], [2.498, 0.869, 12.751], [5.346, -0.028, 12.001], [7.036, 4.23, 12.501], [0.148, 7.3, 9.798], [0.794, 5.632, 11.64], [7.866, 5.01, 7.502], [4.957, 4.532, 6.575], [5.914, 10.472, 7.974], [8.251, -0.022, 9.248], [1.022, 4.642, 8.465], [4.654, 8.32, 7.511], [6.436, 1.592, 10.219], [6.236, 8.963, 10.081], [7.579, 8.41, 7.803], [7.849, 2.363, 8.241], [9.524, -0.081, 14.633], [9.134, 9.117, 5.73], [10.953, 0.407, 15.243], [1.551, 3.405, 7.553], [7.064, 4.362, 9.871], [1.189, 8.236, 8.955], [9.419, 0.348, 13.028], [10.167, 5.922, 10.507], [4.197, 8.191, 11.508], [7.139, 3.821, 8.321], [3.51, 5.692, 11.718], [9.204, 5.132, 5.359], [2.18, 4.904, 11.235], [6.347, 9.361, 5.697], [3.873, 10.435, 6.099], [2.219, 4.844, 9.58], [4.874, 9.463, 10.799], [7.524, 7.031, 5.616], [6.158, 6.354, 11.646], [4.48, 2.365, 11.719], [2.306, 0.413, 6.241], [3.907, 10.202, 9.744], [7.704, 5.474, 5.953], [7.001, 9.549, 8.797], [0.225, 5.644, 5.747], [2.143, 3.384, 6.011], [7.676, 8.526, 6.177], [5.615, 3.677, 7.792], [6.231, 4.824, 5.547], [2.024, 1.841, 5.508], [4.85, 6.539, 9.585], [8.922, 1.943, 10.888], [0.423, 7.21, 5.291], [0.58, 5.734, 7.34], [1.295, 9.807, 5.575], [1.266, 4.502, 5.182], [0.193, 8.676, 6.015], [4.66, 6.67, 11.182], [7.258, 5.216, 11.24], [7.96, 1.514, 9.646], [8.697, 5.967, 11.157], [8.78, 1.763, 12.521], [7.095, 1.593, 12.764], [5.839, 1.53, 11.696], [9.759, 6.44, 20.691], [1.767, 8.208, 14.865], [8.01, 9.193, 22.464], [6.262, 7.904, 22.085], [4.554, -0.335, 18.919], [2.764, 3.92, 20.501], [4.79, 3.544, 14.214], [4.514, 1.51, 22.523], [7.636, 3.534, 15.15], [4.332, 7.862, 17.866], [6.617, 9.767, 16.544], [9.766, 2.662, 22.089], [1.011, 0.076, 20.99], [6.268, 3.912, 20.504], [1.015, 1.51, 22.518], [7.754, 2.856, 18.397], [9.385, 8.868, 15.0], [1.199, 2.907, 18.293], [9.76, 7.905, 22.083], [9.708, 7.073, 18.604], [4.507, 9.195, 22.459], [8.011, 6.753, 22.511], [4.544, 0.943, 14.778], [6.621, 7.191, 16.944], [4.565, 5.196, 18.797], [8.103, 8.046, 18.728], [8.011, 5.321, 20.984], [7.745, 1.098, 17.253], [7.602, 0.02, 18.851], [2.77, 5.585, 16.664], [6.28, 8.888, 18.375], [2.362, 2.116, 15.806], [2.812, 9.135, 18.415], [4.509, 6.755, 22.51], [4.512, 3.95, 22.456], [2.584, 4.379, 18.389], [1.125, 1.205, 17.216], [1.007, 9.196, 22.455], [4.51, 5.324, 20.984], [8.003, 7.472, 15.493], [8.539, 5.337, 18.807], [8.016, 1.508, 22.526], [4.512, 0.076, 20.997], [1.013, 3.951, 22.452], [4.846, 6.281, 16.721], [6.265, 9.163, 20.506], [2.762, 6.443, 20.687], [6.266, 2.659, 22.091], [2.764, 1.191, 20.702], [5.513, 6.219, 14.787], [6.261, 6.437, 20.694], [1.211, 7.802, 17.859], [2.759, 9.166, 20.501], [9.764, 3.916, 20.501], [2.764, 2.662, 22.087], [6.265, 1.188, 20.709], [4.259, 2.582, 15.913], [1.291, 0.033, 18.843], [9.762, 1.191, 20.705], [8.013, 0.074, 20.998], [0.784, 5.318, 18.869], [9.928, 4.0, 16.428], [7.041, 8.466, 13.974], [2.76, 7.907, 22.08], [2.663, -0.305, 16.696], [5.831, 3.475, 18.363], [1.011, 5.326, 20.979], [8.016, 3.949, 22.459], [9.756, 9.166, 20.504], [9.671, 3.612, 18.384], [1.15, 6.782, 16.0], [1.012, 6.755, 22.506], [8.228, 5.822, 14.389], [9.488, 4.35, 14.682], [5.598, 4.39, 16.574], [4.333, 9.029, 14.389], [2.574, -0.332, 14.592], [3.87, 2.867, 17.977], [9.523, 2.982, 13.284], [6.118, 10.124, 14.449], [6.33, 4.563, 14.313], [9.696, 1.572, 17.486], [0.464, 5.49, 14.542], [5.892, 1.879, 16.976], [9.647, 6.795, 16.587], [2.304, 1.637, 10.246]]}, "run_times": ["melt and quench of 2 cells with the learned potential PET-MAD, 64 runs (158 atoms): 1,996 to 6,061 s each on 4 vCPUs (AMD EPYC, Intel Xeon).", "r²SCAN relaxation, 128 runs (158 atoms): 222 to 3,724 s each on 16 vCPUs (AMD EPYC, Intel Xeon).", "HSE06 single point, 4 runs (158 atoms): 370 to 707 s each on 16 vCPUs (AMD EPYC, Intel Xeon)."]}